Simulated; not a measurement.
{"material": "amorphous Ti₀.₉Y₀.₁O₁.₉₅ on SiGe₃", "family": "amorphous insulators on silicon, germanium and other cubic channels", "design": {"channel": "SiGe3", "host": "Ti", "guest": "Y", "share": 0.1, "nitrogen": 0}, "what": "one cell of amorphous Ti₀.₉Y₀.₁O₁.₉₅", "formula": "Ti32Y4O70", "method": "Quenched from the melt with the learned potential PET-MAD, which also gave the vibrations, and relaxed with its cell in r²SCAN (our DFT code). The gap with vibrations is from one snapshot, so its difference from the gap at rest is noisy. A gap is at Γ. It passes over one filled level for every 20 anions, and up to as many empty ones that are spread over fewer than ten atoms. Our DFT code is version 0.2.0, and VASP is version 6.6.1, in our patched build r10. PET-MAD gives forces in two ways, as the gradient of its energy and by a quicker direct prediction, which needn't agree with it. This cell was quenched with the gradient, and the glasses in the method's own check against measurements with the direct forces. The optical permittivity is from r²SCAN in VASP.", "check_against_measurements": {"summary": "This method failed its check, against internal photoemission from one group on 12 channels and photoemission from seven groups on silicon. Between channels, a change in the insulator's conduction edge over the channel's valence edge was 0.68 eV off (root mean square), where 0.5 was allowed and predicting no change gives 0.70. A change of insulator was 0.69 eV off for electrons, against 0.64, and 0.87 for holes, against 0.92. Without silica, both were about twice as far off as predicting no change. Against internal photoemission, the conduction edges of insulators other than silica lay 0.5 eV too low on silicon, on average, and 0.5 eV too high on germanium. Barriers for holes were 0.7 eV too high on average, and Al₂O₃'s and HfO₂'s on silicon 0.9 to 2.3 eV too high. Nine of the alloy channels weren't compared, SiGe among them. The channel's gap, which the barrier for electrons subtracts, is unchecked, as are the density, the permittivity and the bonds.", "properties": {}}, "caveats": ["By our own rule, a cell is partly crystallised if its cations' strongest Bragg peak is over half a perfect crystal's. Glassy ones have 0.15 to 0.4 of it, and some lie between.", "The hybrid's gaps of these glasses can miss those of real films by about 2 eV either way. Silica's is 9.9 eV against a measured 8.9 (Afanas'ev and Stesmans, 2000)."], "quench_ps": 14.7, "partly_crystallised": false, "density_g_cm3": 3.422, "optical_permittivity_zz": 4.293, "gap_ev": {"r2scan": 3.533, "hse06": 4.726, "dielectric_dependent_pbe0": 5.332, "dielectric_dependent_pbe0_with_vibrations": 4.795}, "cations": {"Ti": {"anions_around": 5.188, "median_bond_angstrom": 1.916}, "Y": {"anions_around": 7.25, "median_bond_angstrom": 2.377}}, "largest_force_left_ev_angstrom": 0.03, "structure_from_learned_potential": {"lattice_angstrom": [[11.335, 0.0, 0.0], [0.0, 11.335, 0.0], [0.0, 0.0, 11.335]], "sites_fractional": [["O", 0.7764, 0.3686, 0.1058], ["Y", 0.5779, 0.9691, 0.5889], ["O", 0.1951, 0.4259, 0.0777], ["O", 0.1602, 0.2091, 0.2457], ["Ti", 0.8407, 0.0722, 0.4149], ["Ti", 0.2103, 0.3631, 0.6222], ["Ti", 0.9921, 0.4645, 0.4981], ["Ti", 0.4978, 0.3064, 0.4686], ["Ti", 0.4111, 0.1865, 0.9606], ["Ti", 0.7403, 0.4191, 0.6352], ["O", 0.117, 0.8021, 0.3957], ["O", 0.1829, 0.6134, 0.2473], ["O", 0.1612, 0.3899, 0.7709], ["O", 0.8557, 0.561, 0.9602], ["O", 0.4071, 0.1727, 0.7932], ["O", 0.1473, 0.6545, 0.9854], ["O", 0.3252, 0.5724, 0.7743], ["Ti", 0.2376, 0.5784, 0.1024], ["O", 0.4994, 0.8751, 0.4353], ["O", 0.5103, 0.6409, 0.64], ["O", 0.3158, 0.8144, 0.8007], ["O", 0.9381, 0.9592, 0.324], ["O", 0.0405, 0.3206, 0.5857], ["Ti", 0.0559, 0.0585, 0.8788], ["O", 0.6545, 0.5737, 0.3253], ["O", 0.6209, 0.4075, 0.9036], ["O", 0.0231, 0.3885, 0.3636], ["O", 0.0397, 0.133, 0.4203], ["O", 0.3234, 0.2026, 0.1081], ["O", 0.5125, 0.1564, 0.5584], ["O", 0.3221, 0.6723, 0.4496], ["O", 0.7184, 0.8804, 0.2209], ["Ti", 0.4275, 0.6848, 0.7767], ["Ti", 0.8613, 0.6193, 0.8181], ["Ti", 0.9107, 0.4333, 0.0612], ["O", 0.9653, 0.5157, 0.7256], ["O", 0.1158, 0.9795, 0.5616], ["O", 0.1735, 0.7507, 0.6325], ["O", 0.5318, 0.7652, 0.2411], ["Ti", 0.822, 0.1384, 0.7708], ["O", 0.1101, 0.9122, 0.9763], ["Ti", 0.1651, 0.2696, 0.0938], ["O", 0.2341, 0.0053, 0.3217], ["O", 0.5496, 0.3915, 0.1192], ["O", 0.4661, 0.4572, 0.3801], ["O", 0.5046, 0.6382, 0.9109], ["O", 0.8994, 0.0141, 0.8637], ["Ti", 0.023, 0.7785, 0.9951], ["Ti", 0.2806, 0.8949, 0.9454], ["O", 0.6499, 0.6442, 0.0892], ["Y", 0.1416, 0.6051, 0.7779], ["Ti", 0.0236, 0.6484, 0.2658], ["Ti", 0.0484, 0.1403, 0.5818], ["O", 0.2077, 0.1881, 0.6167], ["O", 0.3556, 0.0254, 0.9639], ["Ti", 0.0034, 0.2514, 0.2918], ["Ti", 0.3737, 0.1618, 0.6443], ["O", 0.0353, 0.7835, 0.166], ["Ti", 0.6719, 0.2953, 0.9988], ["O", 0.7772, 0.7588, 0.7933], ["O", 0.835, 0.4536, 0.5105], ["Ti", 0.1045, 0.9588, 0.3935], ["Y", 0.7158, 0.9084, 0.8889], ["O", 0.0075, 0.1723, 0.7568], ["O", 0.8707, 0.8448, 0.0327], ["O", 0.6142, 0.2964, 0.3525], ["Ti", 0.4865, 0.4691, 0.9859], ["Ti", 0.9933, 0.3517, 0.7697], ["O", 0.3407, 0.7945, 0.0518], ["O", 0.769, 0.1996, 0.9093], ["Ti", 0.8787, 0.8579, 0.2006], ["O", 0.994, 0.7233, 0.8411], ["O", 0.8489, 0.1945, 0.3182], ["Ti", 0.4994, 0.738, 0.0604], ["Ti", 0.5838, 0.4292, 0.2754], ["O", 0.6896, 0.0145, 0.4154], ["Ti", 0.6878, 0.6978, 0.2251], ["Ti", 0.1766, 0.6745, 0.487], ["Ti", 0.3311, 0.1283, 0.2645], ["O", 0.8797, 0.1015, 0.5756], ["O", 0.5577, 0.1749, 0.0066], ["O", 0.3903, 0.3564, 0.9418], ["O", 0.4696, 0.0357, 0.2456], ["Ti", 0.6582, 0.7159, 0.6765], ["O", 0.9978, 0.2986, 0.1364], ["O", 0.5709, 0.8599, 0.0051], ["Ti", 0.5694, 0.9312, 0.3064], ["O", 0.3647, 0.9862, 0.6243], ["O", 0.1762, 0.9958, 0.7865], ["O", 0.8289, 0.3065, 0.716], ["O", 0.5686, 0.8367, 0.7444], ["Ti", 0.2343, 0.9072, 0.6697], ["O", 0.6784, 0.7692, 0.535], ["O", 0.6038, 0.3779, 0.5783], ["O", 0.0146, 0.6123, 0.4297], ["O", 0.8543, 0.7137, 0.267], ["O", 0.3988, 0.5715, 0.0957], ["O", 0.1167, 0.1637, 0.9766], ["O", 0.7329, 0.561, 0.7145], ["Y", 0.5075, 0.6662, 0.4411], ["O", 0.9755, 0.3693, 0.9204], ["O", 0.3758, 0.2236, 0.3757], ["O", 0.7022, 0.0412, 0.7356], ["O", 0.1591, 0.5133, 0.5651], ["O", 0.9694, 0.5376, 0.1696], ["O", 0.3679, 0.3339, 0.5956]]}, "structure_after_r2scan": {"lattice_angstrom": [[11.482, -0.039, -0.185], [-0.039, 11.147, -0.196], [-0.185, -0.196, 11.408]], "sites_fractional": [["O", 0.7818, 0.3709, 0.1043], ["Y", 0.5774, 0.9696, 0.5898], ["O", 0.1944, 0.4259, 0.0792], ["O", 0.1592, 0.1955, 0.2382], ["Ti", 0.8375, 0.0659, 0.4098], ["Ti", 0.2148, 0.3695, 0.6303], ["Ti", 0.9934, 0.4593, 0.4915], ["Ti", 0.4935, 0.3056, 0.475], ["Ti", 0.4126, 0.1881, 0.9647], ["Ti", 0.7467, 0.4196, 0.6314], ["O", 0.1136, 0.7961, 0.3929], ["O", 0.1875, 0.6198, 0.2485], ["O", 0.1601, 0.3972, 0.7758], ["O", 0.8647, 0.5672, 0.9645], ["O", 0.4157, 0.1778, 0.7966], ["O", 0.1505, 0.6608, 0.985], ["O", 0.3184, 0.564, 0.7477], ["Ti", 0.2369, 0.581, 0.1035], ["O", 0.4989, 0.8761, 0.4311], ["O", 0.5123, 0.6387, 0.6405], ["O", 0.3108, 0.8051, 0.7972], ["O", 0.9373, 0.9535, 0.3249], ["O", 0.0432, 0.3209, 0.5869], ["Ti", 0.0574, 0.0594, 0.8728], ["O", 0.6498, 0.5756, 0.3304], ["O", 0.6185, 0.4092, 0.9121], ["O", 0.0257, 0.3777, 0.3599], ["O", 0.0506, 0.1336, 0.417], ["O", 0.3258, 0.2029, 0.1113], ["O", 0.5075, 0.1571, 0.5598], ["O", 0.3214, 0.6832, 0.4708], ["O", 0.7181, 0.8774, 0.2256], ["Ti", 0.4219, 0.6753, 0.7702], ["Ti", 0.8622, 0.6236, 0.8235], ["Ti", 0.9156, 0.4297, 0.0583], ["O", 0.9659, 0.5192, 0.7316], ["O", 0.1226, 0.9809, 0.5555], ["O", 0.1571, 0.7524, 0.6318], ["O", 0.5317, 0.7663, 0.2361], ["Ti", 0.8249, 0.1422, 0.7741], ["O", 0.1139, 0.9185, 0.9779], ["Ti", 0.1683, 0.2669, 0.094], ["O", 0.2358, 0.9972, 0.3207], ["O", 0.5515, 0.39, 0.1251], ["O", 0.4617, 0.4598, 0.3851], ["O", 0.491, 0.6341, 0.9096], ["O", 0.9018, 0.0194, 0.8663], ["Ti", 0.0242, 0.7858, 0.9983], ["Ti", 0.2787, 0.8931, 0.9412], ["O", 0.6374, 0.6319, 0.0896], ["Y", 0.1401, 0.6138, 0.7794], ["Ti", 0.0294, 0.6511, 0.2654], ["Ti", 0.0513, 0.1425, 0.5763], ["O", 0.2104, 0.1931, 0.6271], ["O", 0.3537, 0.0268, 0.9549], ["Ti", 0.004, 0.2395, 0.2819], ["Ti", 0.3744, 0.1634, 0.6496], ["O", 0.0332, 0.7865, 0.1663], ["Ti", 0.6705, 0.2959, 0.0028], ["O", 0.7732, 0.7628, 0.8057], ["O", 0.8384, 0.4478, 0.5082], ["Ti", 0.1069, 0.9572, 0.3891], ["Y", 0.713, 0.921, 0.8924], ["O", 0.0079, 0.1707, 0.7522], ["O", 0.8721, 0.8549, 0.0328], ["O", 0.6072, 0.2941, 0.3594], ["Ti", 0.4879, 0.4718, 0.9943], ["Ti", 0.9967, 0.354, 0.7679], ["O", 0.3448, 0.8031, 0.0505], ["O", 0.7635, 0.1995, 0.9091], ["Ti", 0.8734, 0.8535, 0.1968], ["O", 0.9923, 0.7321, 0.8436], ["O", 0.8527, 0.1855, 0.3103], ["Ti", 0.4983, 0.742, 0.0596], ["Ti", 0.5761, 0.4268, 0.284], ["O", 0.686, 0.0163, 0.4175], ["Ti", 0.6842, 0.6915, 0.2247], ["Ti", 0.1739, 0.6726, 0.4891], ["Ti", 0.3278, 0.1235, 0.2626], ["O", 0.8874, 0.0987, 0.5636], ["O", 0.5585, 0.1703, 0.0106], ["O", 0.3886, 0.3588, 0.9483], ["O", 0.4666, 0.0334, 0.2443], ["Ti", 0.6557, 0.7197, 0.6842], ["O", 0.0001, 0.2907, 0.1299], ["O", 0.5774, 0.8594, 0.0075], ["Ti", 0.5682, 0.9321, 0.3062], ["O", 0.3647, 0.9853, 0.629], ["O", 0.1725, 0.9894, 0.7832], ["O", 0.8309, 0.3064, 0.7145], ["O", 0.57, 0.8444, 0.7491], ["Ti", 0.2329, 0.9056, 0.6655], ["O", 0.6732, 0.775, 0.5453], ["O", 0.6066, 0.3796, 0.5807], ["O", 0.0131, 0.6069, 0.4232], ["O", 0.8518, 0.7031, 0.2509], ["O", 0.3955, 0.5751, 0.0991], ["O", 0.1275, 0.1695, 0.9657], ["O", 0.7361, 0.563, 0.7144], ["Y", 0.5039, 0.6696, 0.4437], ["O", 0.9736, 0.3643, 0.9174], ["O", 0.3722, 0.2235, 0.3753], ["O", 0.7096, 0.0421, 0.7282], ["O", 0.1542, 0.5124, 0.5626], ["O", 0.9848, 0.5314, 0.1676], ["O", 0.3683, 0.337, 0.5974]]}, "run_times": ["r²SCAN and HSE06 on the channel's crystal in our DFT code (8 atoms): 227 s on 16 vCPUs (AMD EPYC).", "melt and quench of the insulator on the channel with PET-MAD, 10 runs (225 atoms): 812 to 1,504 s each on 16 vCPUs (AMD EPYC, Intel Xeon).", "r²SCAN relaxation of the stack in our DFT code, 10 runs (225 atoms): 201 to 910 s each on 16 vCPUs (AMD EPYC, Intel Xeon).", "melt, quench and vibrations of the glass with PET-MAD, on its energy's gradient, 6 runs (106 atoms): 2,043 to 2,252 s each on 4 vCPUs (Intel Xeon).", "r²SCAN relaxation of the glass in our DFT code, 6 runs (106 atoms): 168 to 491 s each on 16 vCPUs (AMD EPYC, Intel Xeon).", "levels of the glass in our DFT code, once with HSE06 and twice with dielectric-dependent PBE0, 6 runs (106 atoms): 276 to 435 s each on 16 vCPUs (AMD EPYC)."]}